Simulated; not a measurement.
{"formula": "FrTlS4", "space_group": "P1", "property": "relaxed structure and formation energy", "method": {"name": "r²SCAN+rVV10", "program": "our DFT code", "known_error": "On compounds with a large volume per atom in our tests, it missed measured formation enthalpies by 0.06 eV per atom and volumes by 1.7% on average."}, "notes": ["The values with spin–orbit coupling rest on a further run, with no atom moved. All the others leave it out. In our tests on six compounds, our DFT code and VASP differed by 0.01 eV per atom on average in the coupling's effect on the formation energy.", "The hull is built from a list of measured and predicted phases of these elements, in the same method. Most of those were relaxed by a learned potential and then loosely by DFT, which in a few left the potential's cell as it was.", "A label such as S1 counts that element's sites, in the structure's order.", "Our list of phases has no other structure of this formula, so none was compared.", "Nearly all the compounds of Fr from which the hull is built are copies of like elements' compounds, so a missing competing phase is likelier than usual.", "Francium has no stable isotope, so this crystal is radioactive.", "The gap in r²SCAN+rVV10 is typically 20 to 30% too narrow, by our tests.", "With spin–orbit coupling a gap in r²SCAN+rVV10 is usually too narrow, so it needn't be nearer the real one than the gap without."], "caution": "Some of these results are doubtful; see the notes after them.", "structure": {"cell": {"a": 5.028, "b": 5.548, "c": 6.681, "alpha": 82.13, "beta": 91.33, "gamma": 84.76}, "sites": [["Fr", "1a", 0, 0, 0], ["Tl", "1a", 0.0517, 0.3984, 0.4224], ["S", "1a", 0.4617, 0.4562, 0.8113], ["S", "1a", 0.4367, 0.7777, 0.6071], ["S", "1a", 0.5237, 0.5105, 0.1078], ["S", "1a", 0.8092, 0.8632, 0.5229]], "relaxed_in": "r²SCAN+rVV10", "before_relaxation": {"source": "a guess, made by putting other elements into another crystal's structure, with its cell estimated from like compounds, by learned potentials and a fit to DFT's volumes", "space_group": "P1", "cell": {"a": 5.382, "b": 5.387, "c": 7.16, "alpha": 83.34, "beta": 77.92, "gamma": 82.82}, "sites": [["Fr", "1a", 0, 0, 0], ["Tl", "1a", 0.1963, 0.375, 0.4621], ["S", "1a", 0.5111, 0.4489, 0.8345], ["S", "1a", 0.5137, 0.7528, 0.6235], ["S", "1a", 0.5337, 0.5639, 0.0986], ["S", "1a", 0.8796, 0.8578, 0.5261]]}}, "values": {"formation_energy_eV_per_atom": -0.508, "energy_above_hull_meV_per_atom": 37, "band_gap_eV": 1.6, "gap_is_direct": false, "least_direct_gap_eV": 1.65, "density_g_per_cm3": 5.02, "volume_Å3_per_atom": 30.62, "magnetic_order": "none", "formation_energy_with_spin_orbit_eV_per_atom": -0.488, "band_gap_with_spin_orbit_eV": 1.42, "least_direct_gap_with_spin_orbit_eV": 1.49, "dimensions_of_bonding": 3, "is_polar": true, "nearest_neighbours_Å": {"S–S": 2.05, "Tl–S": 2.92, "Fr–S": 3.51}, "neighbours": {"Fr": "11 S at 3.51 to 4.20 Å and 2 Tl at 3.83 and 4.05 Å [2 more S at 4.52 to 4.53 Å]", "Tl": "6 S at 2.92 to 3.35 Å [2 more S at 3.83 to 3.90 Å]", "S1": "2 S at 2.07 and 2.08 Å (113° apart), 1 Tl at 3.35 Å and 2 Fr at 3.61 and 3.70 Å", "S2": "2 S at 2.05 and 2.08 Å (111° apart), 1 Tl at 3.32 Å and 1 Fr at 3.73 Å", "S3": "1 S at 2.07 Å, 2 Tl at 3.25 and 3.31 Å and 4 Fr at 3.59 to 4.16 Å", "S4": "1 S at 2.05 Å, 2 Tl at 2.92 and 3.30 Å and 2 Fr at 3.51 and 3.64 Å"}, "lowest_mixture_of_other_formulas": [{"formula": "FrS3", "space_group": "P-1", "share_of_atoms": 0.381, "formation_energy_eV_per_atom": -0.653, "structure_is_by_analogy": true}, {"formula": "Tl2S5", "space_group": "P2_12_12_1", "share_of_atoms": 0.333, "formation_energy_eV_per_atom": -0.2, "structure_is_from": "the Materials Project"}, {"formula": "FrTlS2", "space_group": "C2/c", "share_of_atoms": 0.286, "formation_energy_eV_per_atom": -0.805, "structure_is_by_analogy": true}], "energy_above_that_mixture_meV_per_atom": 37}, "notes_on_the_results": {"notes": ["DFT reaches this structure both by itself and after a learned potential has taken the relaxation's first steps. No distortion of lower symmetry was looked for, except any that an order of spins or orbitals brings, so the crystal may be unstable against one.", "The crystal's relaxation moved far from the starting structure.", "Through its 6 S, Tl shares corners with 4 Tl (Tl–S–Tl 100 to 126°). That count leaves out Fr.", "The formation energy is relative to bcc Fr (a calculated form, as the solid has never been made), hcp Tl and orthorhombic S₈.", "No moments survive from a start with parallel spins.", "The band gap is indirect, from a point near k = (0.33, 0.48, −0.32) to a point near k = (0.45, 0.12, 0.38). The least direct gap lies at a point near k = (0.45, 0.11, 0.47). Here k is in the reciprocal axes of the conventional cell."]}, "run_times": {"relaxation_and_ground_state": ["The learned potential PET-MAD, first guess at the structure, which DFT may not use (6 atoms): 13 s on 4 vCPUs (AMD EPYC).", "Our DFT code, r²SCAN+rVV10 single point, 3 runs (6 atoms): from 21 s (36 k-points) to 1.9 min (60 k-points, spin-polarised) on 4 vCPUs (Intel Xeon), summing to 4.1 min.", "Our DFT code, r²SCAN+rVV10 single point (6 atoms, 224 k-points): 25 s on 16 vCPUs (Intel Xeon).", "Our DFT code, r²SCAN+rVV10 relaxation, 4 runs (6 atoms): from 15 s (48 k-points, 2 steps) to 3.3 min (60 k-points, 25 steps) on 16 vCPUs, summing to 5.5 min.", "Our DFT code, r²SCAN+rVV10 relaxation (6 atoms, 32 k-points, 6 steps): 2.1 min on 4 vCPUs (Intel Xeon).", "Our DFT code, r²SCAN+rVV10 single point with band energies (6 atoms, 48 k-points, bands at 190 k-points): 17 s on 16 vCPUs (Intel Xeon).", "Our DFT code, r²SCAN+rVV10 single point with band energies, 2 runs (6 atoms, 48 k-points): 39 s (bands at 60 k-points) and 42 s (bands at 68 k-points) on 4 vCPUs (Intel Xeon).", "Our DFT code, r²SCAN+rVV10+SOC single point with band energies, 2 runs (6 atoms, 36 k-points): 26 s (bands at 14 k-points) and 1.7 min (with a search for the band edges over many further k-points) on 16 vCPUs.", "Together these used 2.8 vCPU-hours."]}}